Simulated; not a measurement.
{"formula": "AgCuF4", "space_group": "P2_1/c", "property": "lattice thermal conductivity", "of": {"temperature_K": 600}, "method": {"name": "the phonons' Boltzmann equation with three-phonon, four-phonon and isotope scattering but none by spins, and wave-like tunnelling between branches, on forces from r²SCAN", "program": "The DFT code, phono3py 4.13 and FourPhonon 1.3, with our own scripts for the force constants", "known_error": "In our tests near 300 K, some in PBEsol, crystals that were too anharmonic for this method or had imaginary modes came out at 0.3 to 4 times the measured value."}, "notes": ["Ag and Cu are ordered here on sites with like surroundings, over which a real sample may mix them at random. The conductivity is the ordered model's. Scattering by disorder is left out, so the disordered alloy's may be several times lower, above all where it mixes unlike masses.", "An element's sites are numbered in the order in which the structure lists them.", "Wavevectors q are in the reciprocal axes of the conventional cell.", "The remaining notes are on the crystal's structure and ground state.", "r²SCAN can choose the wrong magnetic order, or give one to a crystal that really has none."], "caution": "Some of these results are doubtful; see the notes after them.", "structure": {"cell": {"a": 5.592, "b": 5.127, "c": 5.709, "beta": 107.51}, "sites": [["Ag", "2a", 0, 0, 0], ["Cu", "2d", 0.5, 0, 0.5], ["F", "4e", 0.1898, 0.1708, 0.4346], ["F", "4e", 0.3532, 0.6864, 0.7015]], "relaxed_in": "r²SCAN", "starting_structure": "a calculated one, made by putting other elements into a structure from the Materials Project or the Crystallography Open Database and relaxing it with the learned potential PET-OMat"}, "values": {"conductivity_W_per_m_K": null}, "ground_state": {"method": "r²SCAN", "program": "dft", "energy_above_hull_meV_per_atom": 12, "magnetic_order": "antiferromagnetic", "kind_of_order_is_decided_in_this_method": false}, "notes_on_the_results": {"notes": ["The conductivity isn't settled, since in displacements as large as thermal motion's at 600 K the cubic forces are 33.5% of the harmonic ones, and we trust force constants of the lattice at rest only up to 30%. The fitted force constants give no imaginary phonon.", "Its phonons' widths are on average 11.5% of their frequencies, where we trust this perturbation theory only up to 8%. The solution itself came to 1.40 W/(m K), as a mean over directions. That and the figures below may be far off, and count as no values. In our tests, crystals that were too anharmonic mostly came out at 0.4 to 0.9 times their measured conductivities, but CuI at 4 times. The force constants were fitted to the forces in 58 randomly displaced supercells, without the long-range forces of Born charges, for which the crystal's gap in r²SCAN is too narrow.", "By direction, the solution came to 1.64 W/(m K) along a, 1.32 along b and 1.03 along c, and its principal values are 0.96, 1.32 and 1.92. The lowest lies 15° from c.", "The forces are those of the antiferromagnetic state that was calculated, at 0 K. Its spins then have less symmetry than the crystal, so the fit averages the force constants over their domains, and misses the harmonic forces by 2.7%. Heat that the spins carry is left out, and so is their scattering of phonons. That scattering would lower the lattice's part, above all where the spins are disordered. In our test at 300 K, MnF₂, MnO and MnTe, and NiO and Fe₂O₃ with a U, came out at 0.7 to 1.4 times their measured conductivities, but Cr₂O₃ at 3.4 times.", "The heat capacity is 3.07 MJ/(m³ K). In displacements as large as classical thermal motion's, the cubic forces are 33% of the harmonic ones. The strongest bonds set that figure, which says little of a loosely held atom. Over all the modes, most of which carry little heat, the phonons' widths are on average 11.5% of their frequencies. Four-phonon collisions make 23% of the scattering of those that carry the heat.", "Half of the heat is carried by phonons below 53 cm⁻¹, and nine tenths below 203, in a spectrum that reaches 538 and whose widest gap runs from 365 to 422. Half is carried by free paths of over 3.1 nm, in modes that hold 1.9% of the heat capacity. Half is carried by phonons that are faster than 2.1 km/s, and half by those that live longer than 1.4 ps. These medians follow whichever modes still carry the heat, so more scattering can raise them. Those figures are of the mean over directions. In the worst one, half of the heat is carried by modes that hold 1.1% of the heat capacity, and the carriers' velocities have a median component that way of 1.3 km/s, and their lifetimes a median of 1.4 ps. In the best, those are 1.1%, 1.8 km/s and 1.4 ps.", "By frequency, in steps of 50 cm⁻¹ from zero, the shares of the heat are 47, 28, 11, 4, 2, 1 and 2%, with 5% above 350. By branch, counted from the lowest at each wavevector, the first 6 carry 26, 22, 16, 4, 4 and 4%, and the other 30 together 25%.", "These are the 8 modes with the largest shares of the heat on this mesh of 729 wavevectors, each with its number of equivalent wavevectors, its frequency, speed and lifetime, and their joint share: branch 3 at q = (0, 0, 1/9), ×2, 30 cm⁻¹, 5.0 km/s, 5.9 ps, 2.2%; branch 1 at q = (0, 1/9, 1/9), ×4, 18 cm⁻¹, 2.8 km/s, 8.7 ps, 1.9%; branch 3 at q = (1/9, 0, 0), ×2, 35 cm⁻¹, 5.1 km/s, 4.5 ps, 1.8%; branch 2 at q = (1/9, 1/9, 0), ×4, 26 cm⁻¹, 2.8 km/s, 6.1 ps, 1.3%; branch 2 at q = (1/9, 0, 0), ×2, 20 cm⁻¹, 2.8 km/s, 10 ps, 1.2%; branch 2 at q = (0, 1/9, 1/9), ×4, 28 cm⁻¹, 3.0 km/s, 4.7 ps, 1.2%; branch 1 at q = (1/9, 0, 0), ×2, 15 cm⁻¹, 2.1 km/s, 16 ps, 1.1%; branch 3 at q = (0, 1/9, 1/9), ×4, 38 cm⁻¹, 3.9 km/s, 2.4 ps, 1.0%. The modes nearest Γ also stand for the longer waves that the mesh misses, so their shares, and those of the lowest frequencies, depend on the mesh. The four-phonon rates are sampled at random, so the lifetime and share of a mode that is scattered mostly that way can be far off.", "It would be 21% higher without four-phonon scattering, the same with one isotope of each element, and the same by relaxation times, which treat every collision as resisting the flow. Tunnelling between modes gives 40% of it, or 0.57 W/(m K), which is left out of the shares of the heat above. Our own correction for the longest sound waves, which phono3py's mesh samples poorly, gives 6% of the conductivity. In grains of 100 nm, whose walls scatter every phonon, it is 1.35 W/(m K), or 96% as much. That includes 0.57 W/(m K) of tunnelling, which was calculated again with the walls' scattering added to the modes' widths. Of the heat in those grains, tunnelling aside, half is carried below 56 cm⁻¹ and nine tenths below 214, and the lowest three branches carry 61%. With tunnelling, the conductivity within such a grain is 1.57 W/(m K) along a, 1.28 along b and 0.98 along c. Tunnelling isn't calculated again for the mean values without four-phonon scattering and with one isotope of each element, but is held at 0.57 W/(m K).", "By the fitted force constants, the lowest optical mode at Γ is 73 cm⁻¹, with 100% of its kinetic energy on F (62% on F2 and 38% on F1); and the lowest mode of the waves that double the cell, at q = (1/2, 0, 0), is 45 cm⁻¹, with 60% of its kinetic energy on Ag and 40% on F (28% on F1 and 12% on F2). A mode can be low because its atoms are heavy, so these shares needn't show which atom is held most loosely.", "At 600 K its phonons are strongly damped. Heat then also shifts their frequencies, which is left out, and can change the value by a third or more.", "A separate calculation of its harmonic spectrum, by frozen waves, found no imaginary mode at its own wavevectors.", "The remaining notes are on the crystal's structure and ground state.", "The magnetic order is undecided, since a last start reached a state below the one that is given, and no other orders were tried there.", "Relaxed from the opposed order's symmetrised structure and larger moments, the crystal reaches a state with parallel spins that lies 33 meV per Ag or Cu atom below the state that is given.", "Without a U, the gap in r²SCAN of a compound with moments on an open d shell can be several times too narrow."]}, "run_times": {"this_property": ["Drawing of randomly displaced supercells: 2 s on 4 vCPUs (AMD EPYC).", "r²SCAN single point, 62 runs (spin-polarised): from 66 s (72 atoms, 18 k-points) to 5.7 min (120 atoms, 36 k-points) on 16 vCPUs (AMD EPYC), summing to 2.7 h.", "phono3py and FourPhonon, phonon Boltzmann transport with three-phonon scattering and randomly sampled four-phonon processes, after a fit of force constants to given forces (12 atoms, 729 three-phonon q-points): 8.2 min on 16 vCPUs (AMD EPYC).", "Together these used 46 vCPU-hours."]}}